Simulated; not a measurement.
{"formula": "V2I3Br", "space_group": "C2/m", "property": "altermagnetism and spin splitting", "method": {"name": "r²SCAN+U+rVV10 (U = 1 eV on V)", "program": "dft", "known_error": "Its classing of a given order agreed with a second analysis for all 137 antiferromagnets in our tests, so it is as sure as the calculated order and structure."}, "notes": ["These values belong to the calculated collinear order, which may well not be the real one, and another order would have others.", "In the calculated order, spins are opposed in all of the V1–V2 pairs at 3.91 Å and in half of the V2–V2 pairs at 4.03 Å. An element's sites are numbered as they come in the structure. The real crystal's pattern can be another.", "The values leave out spin–orbit coupling.", "The remaining notes are on the crystal's structure and ground state.", "In our tests on five chlorides and bromides, the gap in r²SCAN with a U was up to 1.5 eV too narrow.", "r²SCAN+U+rVV10 can choose the wrong magnetic order, or give one to a crystal that really has none."], "caution": "The crystal's structure or ground state is in some doubt; see the notes after the results.", "values": {"is_altermagnet": false, "largest_spin_moment_within_a_sphere_μB": 2.62}, "structure": {"cell": {"a": 17.616, "b": 4.032, "c": 13.751, "beta": 129.77}, "sites": [["V", "4i", 0.2484, 0, 0.1286], ["V", "4i", 0.2528, 0, 0.6287], ["I", "4i", 0.1228, 0, 0.1903], ["I", "4i", 0.3719, 0, 0.5523], ["I", "4i", 0.3697, 0, 0.0595], ["Br", "4i", 0.1472, 0, 0.7064]], "relaxed_in": "r²SCAN+U+rVV10 (U = 1 eV on V)", "starting_structure": "a guess, made by putting other elements into another crystal's structure, and relaxing or resizing it with learned potentials"}, "ground_state": {"method": "r²SCAN+U+rVV10", "program": "dft", "energy_above_hull_meV_per_atom": 12, "magnetic_order": "antiferromagnetic", "kind_of_order_is_decided_in_this_method": false}, "notes_on_the_results": {"notes": ["It isn't an altermagnet, since a translation takes one spin's atoms to the other's, which makes the two spins' bands the same at every k-point. None of the orders that were searched is one.", "The remaining notes are on the crystal's structure and ground state.", "The magnetic order is undecided, since the lowest states are too close to rank with confidence."]}}